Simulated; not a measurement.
{"formula": "Sb4Te3Se3", "space_group": "Cm", "property": "lattice thermal conductivity", "of": {"temperature_K": 300}, "method": {"name": "the phonons' Boltzmann equation with three-phonon, four-phonon and isotope scattering, and wave-like tunnelling between branches, on forces from r²SCAN+rVV10", "program": "The DFT code, phono3py 4.13 and FourPhonon 1.3, with our own scripts for the force constants", "known_error": "Our test against measurement left out runs that failed such a check."}, "notes": ["Te and Se are ordered here on sites with like surroundings, over which a real sample may mix them at random. The conductivity is the ordered model's. Scattering by disorder is left out, so the disordered alloy's may be several times lower, above all where it mixes unlike masses.", "An element's sites are numbered in the order in which the structure lists them.", "Wavevectors q are in the reciprocal axes of the conventional cell.", "The values leave out spin–orbit coupling.", "The remaining notes are on the crystal's structure and ground state.", "Without spin–orbit coupling, a narrow gap in r²SCAN+rVV10 of a compound of Sb, Te, Hg or Tl can be too wide as well as too narrow.", "With spin–orbit coupling a gap in r²SCAN+rVV10 is usually too narrow, so it needn't be nearer the real one than the gap without."], "caution": "Some of these results are doubtful; see the notes after them.", "values": {"conductivity_W_per_m_K": null}, "structure": {"cell": {"a": 20.249, "b": 4.159, "c": 7.199, "beta": 96.97}, "sites": [["Sb", "2a", 0, 0, 0], ["Sb", "2a", 0.18, 0, 0.3885], ["Sb", "2a", 0.4971, 0, 0.4998], ["Sb", "2a", 0.6774, 0, 0.8991], ["Te", "2a", 0.4119, 0, 0.807], ["Te", "2a", 0.7654, 0, 0.5897], ["Te", "2a", 0.9111, 0, 0.3008], ["Se", "2a", 0.0897, 0, 0.6987], ["Se", "2a", 0.253, 0, 0.088], ["Se", "2a", 0.5885, 0, 0.1969]], "relaxed_in": "r²SCAN+rVV10", "starting_structure": "a calculated one from the Materials Project"}, "ground_state": {"method": "r²SCAN+rVV10", "program": "dft", "energy_above_hull_meV_per_atom": 3, "magnetic_order": "none"}, "notes_on_the_results": {"notes": ["The conductivity isn't settled, since much of the heat would pass by tunnelling between modes, which this method overestimates in a crystal of weakly bound layers, chains or molecules.", "The solution itself came to 1.07 W/(m K), as a mean over directions. That and the figures below may be far off, and count as no values. The force constants were fitted to the forces in 142 randomly displaced supercells, without the long-range forces of Born charges, for which the crystal's gap in r²SCAN+rVV10 is too narrow.", "By direction, the solution came to 0.42 W/(m K) along a, 1.43 along b and 1.37 along c, and its principal values are 0.41, 1.37 and 1.43. The lowest lies along the normal to b and c. The lowest isn't settled, since much of it is tunnelling between modes, which this method overestimates across weakly bound layers or chains.", "The heat capacity is 1.35 MJ/(m³ K). In displacements as large as classical thermal motion's, the cubic forces are 20% of the harmonic ones. The strongest bonds set that figure, which says little of a loosely held atom. Over all the modes, most of which carry little heat, the phonons' widths are on average 6.8% of their frequencies. Four-phonon collisions make 10% of the scattering of those that carry the heat.", "Half of the heat is carried by phonons below 25 cm⁻¹, and nine tenths below 91, in a spectrum that reaches 189. Half is carried by free paths of over 22 nm, in modes that hold 0.73% of the heat capacity. Half is carried by phonons that are faster than 1.6 km/s, and half by those that live longer than 12 ps. These medians follow whichever modes still carry the heat, so more scattering can raise them.", "By frequency, in steps of 20 cm⁻¹ from zero, the shares of the heat are 35, 40, 7, 5, 4 and 4%, with 5% above 120. By branch, counted from the lowest at each wavevector, the first 6 carry 29, 25, 25, 1, 1 and 1%, and the other 24 together 18%.", "These are the 8 modes with the largest shares of the heat on this mesh of 918 wavevectors, each with its number of equivalent wavevectors, its frequency, speed and lifetime, and their joint share: branch 3 at q = (1/3, 0, 0), ×2, 14 cm⁻¹, 2.2 km/s, 67 ps, 2.5%; branch 3 at q = (0, 0, 1/9), ×2, 17 cm⁻¹, 3.2 km/s, 28 ps, 2.1%; branch 2 at q = (0, 1/17, 0), ×2, 12 cm⁻¹, 2.4 km/s, 54 ps, 1.9%; branch 1 at q = (0, 1/17, 0), ×2, 7 cm⁻¹, 1.6 km/s, 120 ps, 1.9%; branch 2 at q = (1/3, 1/17, 0), ×4, 13 cm⁻¹, 1.8 km/s, 48 ps, 1.8%; branch 3 at q = (1/3, 1/17, 0), ×4, 21 cm⁻¹, 2.8 km/s, 19 ps, 1.8%; branch 3 at q = (0, 1/17, 1/9), ×4, 25 cm⁻¹, 3.2 km/s, 15 ps, 1.8%; branch 1 at q = (0, 1/17, 1/9), ×4, 10 cm⁻¹, 1.6 km/s, 55 ps, 1.7%. The modes nearest Γ also stand for the longer waves that the mesh misses, so their shares, and those of the lowest frequencies, depend on the mesh.", "It would be 9% higher without four-phonon scattering, the same with one isotope of each element, and the same by relaxation times, which treat every collision as resisting the flow. Tunnelling between modes gives 25% of it, or 0.27 W/(m K), which is left out of the shares of the heat above. Our own correction for the longest sound waves, which phono3py's mesh samples poorly, gives 10% of the conductivity. In grains of 100 nm, whose walls scatter every phonon, it is 0.86 W/(m K), or 80% as much. That includes 0.27 W/(m K) of tunnelling, which was calculated again with the walls' scattering added to the modes' widths. Of the heat in those grains, tunnelling aside, half is carried below 30 cm⁻¹ and nine tenths below 105, and the lowest three branches carry 72%. Tunnelling isn't calculated again for the mean values without four-phonon scattering and with one isotope of each element, but is held at 0.27 W/(m K).", "By the fitted force constants, the lowest optical mode at Γ is 44 cm⁻¹, moving the atoms mostly along b, with 70% of its kinetic energy on Sb (45% on Sb4) and 27% on Te (14% on Te3); and the lowest mode of the waves that double the cell, at the zone-boundary point q = (1, 0, 0), is 15 cm⁻¹, moving the atoms mostly along c, with 52% of its kinetic energy on Sb (14% on Sb3 and 13% on Sb1), 29% on Te (11% on Te1 and 10% on Te3) and 19% on Se. Under 40 cm⁻¹ the fit can be off by tens of cm⁻¹, and can hide a weak instability. A mode can be low because its atoms are heavy, so these shares needn't show which atom is held most loosely.", "At 300 K its phonons are strongly damped. Heat then also shifts their frequencies, which is left out, and can change the value by a third or more.", "A separate calculation of its harmonic spectrum, by frozen waves, found no imaginary mode at its own wavevectors."]}, "run_times": {"this_property": ["Drawing of randomly displaced supercells: 1 s on 4 vCPUs (AMD EPYC).", "r²SCAN+rVV10 single point, 40 runs: from 36 s (30 atoms, 16 k-points) to 8.9 min (50 atoms, 24 k-points) on 4 vCPUs, summing to 68 min.", "r²SCAN+rVV10 single point, 90 runs: from 12 s (30 atoms, 18 k-points) to 1.8 min (50 atoms, 18 k-points) on 16 vCPUs, summing to 53 min.", "r²SCAN+rVV10 single point, 16 runs: from 3 s (30 atoms, 24 k-points) to 4 s (50 atoms, 24 k-points) on one H100 GPU, summing to 57 s.", "phono3py and FourPhonon, phonon Boltzmann transport with three-phonon scattering and randomly sampled four-phonon processes, after a fit of force constants to given forces (10 atoms, 918 three-phonon q-points): 5.1 min on 16 vCPUs (Intel Xeon).", "Together these used 20 vCPU-hours and 57 s of an H100."]}}